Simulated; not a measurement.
{"formula": "BaPbMgTe3", "space_group": "P2_1/m", "property": "relaxed structure and formation energy", "method": {"name": "r²SCAN+rVV10", "program": "dft"}, "notes": ["A learned potential took the relaxation's first steps, and DFT finished it. No distortion of lower symmetry was looked for, except any that an order of spins or orbitals brings, so the crystal may be unstable against one.", "The values with spin–orbit coupling rest on a further run, with no atom moved. All the others leave it out. In our tests on four compounds of Pb, formation energies lay 0.12 eV per atom below measured enthalpies on average without the coupling, and 0.03 below with it.", "The hull is built from a list of measured and predicted phases of these elements, in the same method. Most of those were relaxed by a learned potential and then loosely by DFT, which in a few left the potential's cell as it was.", "Without spin–orbit coupling, which lowers free atoms of Tl, Pb, Bi and Po, the cohesive energy is too high.", "A label such as Te1 counts that element's sites, in the structure's order.", "The formation energy is relative to bcc Ba, fcc Pb, hcp Mg and trigonal Te.", "Our list of phases has no other structure of this formula, so none was compared.", "The gap in r²SCAN+rVV10 is typically 20 to 30% too narrow, by our tests.", "With spin–orbit coupling a gap in r²SCAN+rVV10 is usually too narrow, so it needn't be nearer the real one than the gap without."], "structure": {"cell": {"a": 9.62, "b": 4.618, "c": 10.349, "beta": 103.35}, "sites": [["Ba", "2e", 0.1875, 0.25, 0.2208], ["Pb", "2e", 0.6568, 0.25, 0.1278], ["Mg", "2e", 0.0963, 0.25, 0.6075], ["Te", "2e", 0.0985, 0.25, 0.8724], ["Te", "2e", 0.5598, 0.25, 0.824], ["Te", "2e", 0.7947, 0.25, 0.4921]], "relaxed_in": "r²SCAN+rVV10", "before_relaxation": {"source": "a calculated one from the Alexandria database", "space_group": "P2_1/m", "cell": {"a": 9.812, "b": 4.646, "c": 10.489, "beta": 102.14}, "sites": [["Ba", "2e", 0.1814, 0.25, 0.214], ["Pb", "2e", 0.6536, 0.25, 0.1307], ["Mg", "2e", 0.0939, 0.25, 0.6043], ["Te", "2e", 0.1021, 0.25, 0.8694], ["Te", "2e", 0.5672, 0.25, 0.8302], ["Te", "2e", 0.798, 0.25, 0.4974]]}}, "values": {"formation_energy_eV_per_atom": -1.162, "energy_above_hull_meV_per_atom": 52, "cohesive_energy_eV_per_atom": 3.6, "band_gap_eV": 2.14, "gap_is_direct": false, "least_direct_gap_eV": 2.28, "density_g_per_cm3": 5.58, "volume_Å3_per_atom": 37.28, "magnetic_order": "none", "formation_energy_with_spin_orbit_eV_per_atom": -1.126, "band_gap_with_spin_orbit_eV": 1.66, "least_direct_gap_with_spin_orbit_eV": 1.69, "dimensions_of_bonding": 3, "is_polar": false, "nearest_neighbours_Å": {"Mg–Te": 2.74, "Pb–Te": 3.07, "Ba–Te": 3.46}, "neighbours": {"Ba": "7 Te at 3.46 to 3.74 Å", "Pb": "6 Te (5 at 3.07 to 3.30 and 1 at 3.70 Å)", "Mg": "4 Te (1 at 2.74, 2 at 2.83 and 1 at 2.87 Å) [MgTe₄ tetrahedron, angles 101 to 117°]", "Te1": "1 Mg at 2.74 Å, 2 Pb at 3.30 Å and 3 Ba (1 at 3.51 and 2 at 3.55 Å)", "Te2": "3 Pb (1 at 3.07 and 2 at 3.23 Å) and 2 Ba at 3.46 Å", "Te3": "3 Mg (2 at 2.83 and 1 at 2.87 Å), 1 Pb at 3.70 Å and 2 Ba at 3.74 Å"}, "shortest_distances_of_other_pairs_Å": {"Mg–Mg": 3.44, "Pb–Mg": 3.93}, "lowest_mixture_of_other_formulas": [{"formula": "Ba2MgTe3", "space_group": "Pnma", "share_of_atoms": 0.5, "formation_energy_eV_per_atom": -1.759, "structure_is_from": "Alexandria"}, {"formula": "PbTe", "space_group": "Fm-3m", "share_of_atoms": 0.333, "formation_energy_eV_per_atom": -0.489, "structure_is_from": "the Materials Project"}, {"formula": "MgTe", "space_group": "P6_3mc", "share_of_atoms": 0.167, "formation_energy_eV_per_atom": -1.029, "structure_is_from": "the Materials Project"}], "energy_above_that_mixture_meV_per_atom": 52}, "notes_on_the_results": {"notes": ["Through its 7 Te, Ba shares faces with 2 Ba, edges with 2 Ba, 4 Pb and 3 Mg, and corners with 6 Pb and 3 Mg. Through its 6 Te, Pb shares edges with 4 Ba, 4 Pb and 2 Mg, and corners with 6 Ba and 1 Mg. Through its 4 Te, Mg shares edges with 3 Ba, 2 Pb and 2 Mg, and corners with 3 Ba, 1 Pb and 2 Mg (Mg–Te–Mg 110°).", "No moments survive from a start with parallel spins.", "The band gap is indirect, from a point near k = (0, 0.19, 0.08) to a point near k = (0.02, 0, −0.12). At their nearest, the two edges' k-points lie 0.27 Å⁻¹ apart. The least direct gap lies at the zone-boundary point k = (0.5, 0, −0.5). Here k is in the reciprocal axes of the conventional cell."], "on_the_method": {"known_error": "On compounds with a large volume per atom in our tests, it missed measured formation enthalpies by 0.06 eV per atom and volumes by 1.7% on average. Its competing phases and elements may have used any of our builds. Put on one zero, their energies agreed within 0.13 meV per atom in nine of ten, but about one magnetic run in fifty ended in another state."}}, "run_times": {"relaxation_and_ground_state": ["The learned potential PET-MAD, first guess at the structure, which DFT may not use (12 atoms): 14 s on 4 vCPUs (AMD EPYC).", "r²SCAN+rVV10 single point, 2 runs (12 atoms): 15 s (16 k-points) and 27 s (24 k-points, spin-polarised) on 4 vCPUs (Intel Xeon).", "r²SCAN+rVV10 relaxation, 2 runs (12 atoms): 22 s (80 k-points, 2 steps) and 29 s (24 k-points, 9 steps) on 16 vCPUs (Intel Xeon).", "r²SCAN+rVV10 single point with band energies, 3 runs (12 atoms, 24 k-points): from 15 s (bands at 57 k-points) to 20 s (bands at 45 k-points) on 16 vCPUs (Intel Xeon), summing to 51 s.", "r²SCAN+rVV10 single point with band energies (12 atoms, 24 k-points, bands at 10 k-points): 22 s on 4 vCPUs (Intel Xeon).", "r²SCAN+rVV10+SOC single point with band energies, 2 runs (12 atoms, 16 k-points): 20 s (bands at 13 k-points) and 26 s (with a search for the band edges over many further k-points) on 16 vCPUs (Intel Xeon).", "Together these used 45 vCPU-minutes."]}}